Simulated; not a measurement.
{"formula": "NbVPd2", "space_group": "P4/mmm", "property": "relaxed structure and formation energy", "method": {"name": "r²SCAN", "program": "dft", "known_error": "On magnetic metals in our tests, it missed measured formation enthalpies by 0.08 eV per atom and volumes by 2% on average. Its competing phases and elements may have used any of our builds. Put on one zero, their energies agreed within 0.13 meV per atom in nine of ten, but about one magnetic run in fifty ended in another state."}, "notes": ["A learned potential took the relaxation's first steps, and DFT finished it. No distortion of lower symmetry was looked for, except any that an order of spins or orbitals brings, so the crystal may be unstable against one.", "The hull is built from a list of measured and predicted phases of these elements, in the same method. Most of those were relaxed by a learned potential and then loosely by DFT, which in a few left the potential's cell as it was.", "In our tests the cohesive energies of 22 transition metals missed by 0.4 eV per atom on average, and a compound carries its elements' errors in proportion.", "The states at the Fermi level are averaged over about 0.1 eV.", "The formation energy is relative to bcc Nb, bcc V and fcc Pd (ferromagnetic in r²SCAN, unlike the real metal; the moments lower that metal by about 10 meV per Pd atom).", "Our list of phases has no other structure of this formula, so none was compared.", "r²SCAN can give a metal moments that are too large, or that the real one lacks, and can choose the wrong order."], "values": {"formation_energy_eV_per_atom": -0.24, "energy_above_hull_meV_per_atom": 96, "cohesive_energy_eV_per_atom": 5.07, "band_gap_eV": 0.0, "states_at_fermi_level_per_eV_per_atom": 1.03, "unenhanced_sommerfeld_coefficient_mJ_per_K2_per_mol_of_atoms": 2.42, "density_g_per_cm3": 9.76, "volume_Å3_per_atom": 15.17, "magnetic_order": "antiferromagnetic", "kind_of_order_is_decided_in_this_method": true, "net_moment_μB_per_formula_unit": 0.0, "dimensions_of_bonding": 3, "is_polar": false, "nearest_neighbours_Å": {"Nb–V": 2.75, "Pd–Pd": 2.75}, "neighbours": {"Nb": "4 V at 2.75 Å and 8 Pd at 2.80 Å [cuboctahedron]", "V": "4 Nb at 2.75 Å and 8 Pd at 2.80 Å [cuboctahedron]", "Pd": "4 Pd at 2.75 Å, 4 Nb at 2.80 Å and 4 V at 2.80 Å [cuboctahedron]"}, "shortest_distances_of_other_pairs_Å": {"Nb–Nb": 3.88, "V–V": 3.88}, "lowest_mixture_of_other_formulas": [{"formula": "NbPd2", "space_group": "Immm", "share_of_atoms": 0.688, "formation_energy_eV_per_atom": -0.436, "structure_is_from": "the Materials Project"}, {"formula": "V5Pd", "space_group": "C2/m", "share_of_atoms": 0.25, "formation_energy_eV_per_atom": -0.126, "structure_is_by_analogy": true}, {"formula": "NbV2", "space_group": "P6_3/mmc", "share_of_atoms": 0.062, "formation_energy_eV_per_atom": -0.063, "structure_is_by_analogy": true}], "energy_above_that_mixture_meV_per_atom": 96}, "structure": {"cell": {"a": 3.884, "c": 4.022}, "sites": [["Nb", "1a", 0, 0, 0], ["V", "1c", 0.5, 0.5, 0], ["Pd", "2e", 0, 0.5, 0.5]], "relaxed_in": "r²SCAN", "before_relaxation": {"source": "a calculated one from the Alexandria database", "space_group": "P4/mmm", "cell": {"a": 3.884, "c": 4.073}, "sites": [["Nb", "1a", 0, 0, 0], ["V", "1c", 0.5, 0.5, 0], ["Pd", "2e", 0, 0.5, 0.5]]}}, "run_times": {"relaxation_and_ground_state": ["The learned potential PET-OMat, first guess at the structure, which DFT may not use (4 atoms): 8 s on 4 vCPUs (AMD EPYC).", "r²SCAN single point, 15 runs: from 5 s (4 atoms, 150 k-points, spin-polarised) to 53 s (8 atoms, 360 k-points, spin-polarised, light settings) on 4 vCPUs (Intel Xeon), summing to 4.8 min.", "r²SCAN single point, 2 runs (spin-polarised): 15 s (16 atoms, 192 k-points, light settings) and 22 s (8 atoms, 12×12×12 k-mesh) on 16 vCPUs (Intel Xeon).", "r²SCAN relaxation, 4 runs (4 atoms, 588 k-points, spin-polarised): from 15 s to 28 s (both of those: 5 steps) on 4 vCPUs (Intel Xeon), summing to 86 s.", "r²SCAN relaxation, 5 runs (spin-polarised, 5 steps): from 17 s (8 atoms, 7×7×7 k-mesh) to 60 s (8 atoms, 12×12×12 k-mesh) on 16 vCPUs (Intel Xeon), summing to 2.5 min.", "r²SCAN single point with band energies (8 atoms, 12×12×12 k-mesh, bands at 163 k-points, spin-polarised): 42 s on 16 vCPUs (Intel Xeon).", "Together these used 88 vCPU-minutes."]}}